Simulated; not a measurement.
{"formula": "Cs2TlCd2F7", "space_group": "I4/mmm", "property": "refractive index and optical absorption", "method": {"name": "r²SCAN by independent particles, moved to HSE06's gap, without excitons, local fields, phonons or spin–orbit coupling", "program": "dft", "known_error": "In our tests on 54 crystals with direct gaps over 1.2 eV, it missed the refractive index measured below the gap by 3% on average, while Abbe numbers were about a quarter too high, and absorption near the edge was often only half the measured."}, "notes": ["If p, d or f levels of Tl form a band edge, spin–orbit coupling mixes them, which can brighten a weak or forbidden transition, though not one that parity forbids, and can shrink the spread between polarisations.", "The onsets rest on HSE06's gap, which is too narrow in such halides, and leave out excitons, which lower a real edge and so take back part of that error. In our tests on five, that gap lay from 1.5 eV under the measured edge of absorption to 0.3 above it.", "In our tests on five halides of Tl or Pb, HSE06's gap with the coupling was 0.4 to 1.0 eV narrower than the measured one.", "Coordinates of k are in the reciprocal axes of the conventional cell.", "The remaining notes are on the crystal's structure and ground state.", "Without spin–orbit coupling, the gap in r²SCAN of a halide of Tl or Pb is typically about 10% too narrow."], "caution": "Some of these results are doubtful; see the notes after them.", "structure": {"cell": {"a": 4.451, "c": 23.469}, "sites": [["Cs", "4e", 0, 0, 0.1845], ["Tl", "2a", 0, 0, 0], ["Cd", "4e", 0, 0, 0.4062], ["F", "2b", 0, 0, 0.5], ["F", "4e", 0, 0, 0.3119], ["F", "8g", 0, 0.5, 0.0914]], "relaxed_in": "r²SCAN", "starting_structure": "a calculated one from the Alexandria database"}, "values": {"refractive_index_at_long_wavelengths": 1.62, "electronic_permittivity": 2.63, "refractive_index_at_589_nm": 1.64, "birefringence_at_long_wavelengths": 0.002, "birefringence_at_589_nm": 0.002, "abbe_number": 49, "onset_of_direct_absorption_at_1_per_μm_eV": 6.21, "onset_above_band_gap_eV": 0.45, "onset_of_direct_absorption_at_10_per_μm_eV": 6.27, "direct_absorption_at_589_nm_per_μm": 0, "efficiency_of_an_ideal_solar_cell_0.5_μm_thick_by_direct_absorption_percent": 0.0}, "ground_state": {"method": "r²SCAN", "program": "dft", "energy_above_hull_meV_per_atom": 26, "magnetic_order": "none"}, "notes_on_the_results": {"notes": ["Every transition is moved up by 0.96 eV, which makes the least direct gap 6.10 eV, as in HSE06. The band gap in HSE06 is 5.75 eV, and without phonons nothing is absorbed between the two.", "The transition across r²SCAN's least direct gap, at the zone-boundary point k = (0.5, 0, 0.5), is weak: its Kane energy 2|p|²/m is 0.12 eV, as a mean over polarisations (0.00 across c and 0.35 along c). The first transition at that point whose mean Kane energy is 1 eV or more lies 0.15 eV higher.", "Some polarisation reaches 1 per μm at 6.10 eV, and at 6.21 eV all of them do, a spread of 0.11 eV. By axis, it is first reached at 6.21 eV across c and 6.10 eV along c.", "Up to 13 eV, the mean ε₂, smoothed by 0.1 eV, has 5 peaks, of which the lowest in energy and the most prominent are 1.9 at 7.1 eV, 2.4 at 7.6 eV, 2.3 at 9.2 eV and 1.8 at 12.0 eV.", "Spin–orbit coupling, which is left out, narrows the least direct gap by 0.23 eV, and may move the onsets by as much."]}, "run_times": {"this_property": ["HSE06 single point with band energies (12 atoms, 25 k-points, bands at 6 k-points): 14 s on 16 vCPUs (Intel Xeon).", "r²SCAN single point with independent-particle optics (12 atoms, 100 k-points, 50-point k-mesh for the optics, 106 bands, k·p interpolation between the k-points): 64 s on 4 vCPUs (Intel Xeon).", "r²SCAN single point with independent-particle optics (12 atoms, 100 k-points, 1 k-point for the optics, 28 empty bands): 24 s on 4 vCPUs (Intel Xeon).", "Together these used 9.6 vCPU-minutes."]}}